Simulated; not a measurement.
{"fragment": "SiCl2", "formula": "SiCl2", "face": "TiSi(210)", "about": "Part of a network of reactions for the thermal atomic layer deposition of TiSi on itself. The slab was cut from the crystal at rev-vdW-DF2's lattice (a = 6.520, b = 3.632, c = 4.994 Å), and is 8.2 Å thick, with its lowest 56% of atoms held and Si outermost. In rev-vdW-DF2 it had the lowest surface energy of 38 endings of 9 low-index faces that aren't polar, each in its smallest cell, at chemical potentials midway between those of the film's equilibria with its two neighbouring solids. In rev-vdW-DF2's tests of this slab with Cl, CO and an adatom, a finer k-mesh than the energies' moved an energy of adsorption by up to 0.005 eV (0.3%), a wider cell (where the site was the same) by 0.006 eV (0.4%), and more held layers by 0.03 eV (1.6%), where the percentages are of those energies' mean size.", "method": "Plane-wave PAW DFT. rev-vdW-DF2 made the structures and vibrations, from starts that learned potentials proposed, and r²SCAN+rVV10, optB88-vdW and RPBE are single points on those structures. optB88-vdW is close kin to rev-vdW-DF2, so their agreement shows little, and RPBE has no dispersion, so it binds large fragments too weakly. A star marks what is adsorbed. Each fragment is alone in its cell on a clean face, where a film that grows is crowded and rough. Energies are electronic, with no zero-point energy unless they say so. The slab is Ti32Si32, with its lowest 36 atoms held, in a cell of 0.97 nm² by 25 Å, with a dipole correction. Its k-mesh is 2×2 shifted for structures and 3×3 shifted for energies, which are extrapolated from a Gaussian smearing of 0.2 eV. Each energy had a search for lower electronic states. rev-vdW-DF2's also tested for a magnet, and the other methods have spin only where it found one. Free molecules and solids were relaxed in rev-vdW-DF2 too, in cells and meshes of their own, and each method has one cutoff for them and the slab. Atoms count as bonded within 1.22 times the sum of their covalent radii plus 0.1 Å, and hollows of different stacking aren't told apart. Wavenumbers are with the slab held still, so by the reduced mass the stretch of a bond to one of its atoms is too low, by up to about half where that atom is much the lighter.", "search": "The learned potential PET-MAD relaxed 112 starts, which were made by docking it at random sites. It then tried 64 changes to the lowest. Another learned potential relaxed 144 more starts. DFT relaxed 5 of the proposed structures.", "known_errors": ["Against 9 binding energies of H, O and small molecules on Ru, Rh and Ir, derived from measurements, the mean absolute error was 0.33 eV (29% of the mean size) in rev-vdW-DF2, 0.49 (43%) in r²SCAN+rVV10, 0.33 (29%) in optB88-vdW and 0.29 (25%) in RPBE. In rev-vdW-DF2, all of them were too strong. RPBE's error is mostly that of NH₃ and two alkanes, which it binds too weakly or not at all. In rev-vdW-DF2, 7 differences between them of over 0.2 eV (0.61 on average) were 25% off, and 100% had the right sign. So rev-vdW-DF2 missed our pass mark (0.2 eV and 25%, with differences under 50% off and 85% right in sign). Trends between faces are barely tested. No measured case had a halogen, a precursor or a large ligand, or was on Mo or a compound.", "A random 75 early fragments were searched again, about three times as hard and from another seed. In rev-vdW-DF2 that found a state over 0.1 eV lower (3% of a mean formation energy) in 6 of them, by at most 0.8 eV. The larger ones among them had had about 50 to 65 starts on PET-MAD, where later ones have 112."], "first_starts_that_became_something_else_on_PET-MAD": {"2 Cl* + Si*": 2, "SiCl* + Cl*": 2}, "adsorption_energy_eV": {"reaction": "SiCl2(g) → SiCl2*", "rev-vdW-DF2": -2.48, "r²SCAN+rVV10": -2.62, "optB88-vdW": -2.42, "RPBE": -1.47, "range": "1.15 eV, 51% of their mean size (0.20 eV without RPBE)", "signs": "agree"}, "formation_energy_eV": {"reaction": "2 HCl(g) + SiH4(g) → SiCl2* + 3 H2(g)", "rev-vdW-DF2": -2.67, "r²SCAN+rVV10": -2.54, "optB88-vdW": -2.67, "RPBE": -1.55, "range": "1.12 eV, 48% of their mean size (0.13 eV without RPBE)", "signs": "agree"}, "desorption": {"about": "Whole, by detailed balance with an ideal gas, assuming that every collision sticks with no barrier, on 15 sites a nm². It may react sooner. The adsorbate's atoms vibrate harmonically on a rigid slab, with imaginary modes and those under 50 cm⁻¹ raised to that, which understates the entropy of what is loosely bound.", "°C": [200, 300, 400], "rev-vdW-DF2_zero_point_change_on_adsorbing_eV": 0.03, "free_energy_of_adsorption_at_10_Pa_eV": {"rev-vdW-DF2": [-1.16, -0.9, -0.64], "r²SCAN+rVV10": [-1.31, -1.05, -0.79], "optB88-vdW": [-1.1, -0.84, -0.58], "RPBE": [-0.16, 0.1, 0.36]}, "log10_rate_constant_per_s": {"rev-vdW-DF2": [-8.4, -4.0, -1.0], "r²SCAN+rVV10": [-10.0, -5.3, -2.1], "optB88-vdW": [-7.8, -3.5, -0.5], "RPBE": [2.3, 4.8, 6.5], "range": [12.3, 10.1, 8.6], "range_without_RPBE": [2.2, 1.8, 1.6]}}, "in_rev-vdW-DF2": {"bonded": "Cl to 1 Ti (×2); Si to 1 Si and 3 Ti", "bonds_to_the_slab_Å": {"Cl1–Ti(s)": [2.59], "Si2–Ti(s)": [2.42, 3.12, 3.15], "Si2–Si(s)": [2.75], "Cl3–Ti(s)": [2.62]}, "own_bonds_Å": {"Cl1–Si2": 2.23, "Si2–Cl3": 2.23}, "bader_charge_e": -0.65, "bader_charges_e": {"Cl1": -0.71, "Si2": 0.77, "Cl3": -0.71}, "work_function_eV": {"clean": 4.59, "with_it": 4.69}, "d_band_centre_of_the_bonded_atoms_when_clean_eV": 1.03, "largest_move_of_a_slab_atom_Å": 0.17, "wavenumbers_cm-1": "64 91 117 129 151 162 193 321 389", "poses_and_their_eV_above_it_on_the_structures_mesh": [["Cl to 1 Ti (×2); Si to 1 Si and 3 Ti", 0.0], ["Cl to 1 Ti; Si to 1 Si and 2 Ti", 0.15], ["Cl to 1 Ti; Si to 1 Si and 2 Ti", 0.17], ["Si to 1 Si and 2 Ti; Cl to 1 Ti", 0.17]], "structure_Å": "Cl1 0.00 0.00 2.22; Si2 1.87 -0.91 1.40; Cl3 1.72 -2.96 2.26; Ti(s) -0.17 0.79 -0.24; Si(s) 0.37 -1.62 -0.80; Ti(s) 2.72 -0.45 -0.82; Ti(s) 2.09 -3.58 -0.26"}, "run_times": ["a search for a fragment's poses with the learned potential PET-MAD (67 atoms): 198 s on 16 vCPUs (Intel Xeon).", "relaxations with a learned potential, and not DFT (67 atoms): 15 s on one shared H100.", "rev-vdW-DF2 relaxation of a slab, 6 runs (64 to 67 atoms): 42 to 233 s each on 16 vCPUs (AMD EPYC, Intel Xeon).", "rev-vdW-DF2 single point on a slab, with a search for lower electronic states, 3 runs (64 to 67 atoms): 60 to 227 s each on 16 vCPUs (AMD EPYC, Intel Xeon).", "r²SCAN+rVV10 single point on a slab, with a search for lower electronic states, 2 runs (64 to 67 atoms): 279 to 346 s each on 16 vCPUs (Intel Xeon).", "optB88-vdW single point on a slab, with a search for lower electronic states, 2 runs (64 to 67 atoms): 34 to 72 s each on 16 vCPUs (AMD EPYC, Intel Xeon).", "RPBE single point on a slab, with a search for lower electronic states, 2 runs (64 to 67 atoms): 29 to 32 s each on 16 vCPUs (AMD EPYC, Intel Xeon).", "rev-vdW-DF2 force constants of an adsorbate by finite differences in the DFT code (67 atoms): 216 s on 16 vCPUs (AMD EPYC)."]}